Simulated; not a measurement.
{"formula": "SbTeI", "space_group": "C2/m", "property": "relaxed structure and ground state", "method": {"name": "PBE0", "program": "dft", "in_general": "The crystal is relaxed with density functional theory in a plane-wave PAW code, using PBE0, a hybrid functional with a quarter of exact exchange, with spin. DFT starts from a learned potential's guess (PET-MAD or PET-OMat) where that lies near the starting structure, and from the starting structure too where the guess goes far. A few collinear magnetic orders are tried wherever a moment survives, and the relaxation keeps the starting symmetry unless such an order lowers it. All this is at 0 K, for perfectly ordered crystals, without zero-point energy, spin–orbit coupling, a Hubbard U or long-range dispersion forces. Here r²SCAN relaxes each crystal first and searches its magnetic orders. PBE0 then relaxes it again on a coarser k-mesh, and its energy is corrected to the usual mesh by the change that r²SCAN shows between the two. In HSE06, where we tested it, that leaves an error of about 2 meV per atom in an insulator, and up to 20 in a metal. Where both functionals give a crystal no moments and a gap of over 0.15 eV, and r²SCAN shows that the coarser mesh displaces its structure, that is corrected in the same way.", "caveats": ["Spin–orbit coupling, which is left out, may narrow this gap. In our tests on 207 iodides, pooled over methods from PBE and r²SCAN to hybrids and G₀W₀, it took 0.2 eV off the gap in the median, and up to 0.5.", "It is sometimes given in P-1, a subgroup of this structure's C2/m."]}, "values": {"volume_Å3_per_atom": 38.21, "density_g_per_cm3": 5.45, "formation_energy_eV_per_atom": -0.263, "band_gap_eV": 1.92, "least_direct_gap_eV": 2.31, "magnetic_order": "none"}, "structure": {"cell": {"a": 14.693, "b": 4.27, "c": 9.683, "beta": 130.99}, "sites": [["Sb", "4i", 0.1313, 0, 0.2571], ["Te", "4i", 0.1843, 0, 0.5943], ["I", "4i", 0.4299, 0, 0.1382]], "relaxed_in": "PBE0", "starting_structure": "a measured one from the Crystallography Open Database", "before_relaxation": {"space_group": "C2/m", "cell": {"a": 13.676, "b": 4.228, "c": 9.194, "beta": 128.59}, "sites": [["Sb", "4i", 0.1342, 0, 0.2534], ["Te", "4i", 0.174, 0, 0.5944], ["I", "4i", 0.4184, 0, 0.1365]]}}, "measured": ["Measured at an unlisted temperature: a = 13.676 Å, b = 4.228 Å, c = 9.194 Å and β = 128.59° (Ibanez et al., Journal of Solid State Chemistry, 1983; COD 1008205). The relaxed volume is 10.4% larger. In the measured cell, the relaxed fractional coordinates put every atom within 0.15 Å of its measured place."], "notes_on_the_results": {"notes": ["Relaxed SbTeI: space group C2/m, 6 atoms in the primitive cell, 38.21 Å³ per atom, 5.45 g/cm³", "Neighbours: Sb has 3 Te (1 at 2.82 and 2 at 2.98 Å) and 2 I at 3.19 Å [SbTe₃I₂ square pyramid]. Te has 3 Sb (1 at 2.82 and 2 at 2.98 Å). I has 2 Sb at 3.19 Å (84° apart). The shortest Sb–Sb distance is 3.81 Å.", "The strongest bonds, judged by their lengths, form chains, and the shortest contact between those is Sb–Sb at 3.81 Å.", "Formation energy: −0.263 eV per atom, from rhombohedral Sb (space group R-3m), trigonal Te (space group P3_121) and solid I₂ (space group Cmce).", "Magnetism: no moments.", "r²SCAN had relaxed the crystal to 37.79 Å³ per atom.", "Band gap (PBE0): 1.92 eV, indirect, from a point near k = (0.03, 0.15, −0.01) to the zone-boundary point k = (0, 0, 0.5). The least direct gap is 2.31 eV, at the zone-boundary point k = (1, 0, −0.5). Spin–orbit coupling, which is left out, may narrow this gap. In our tests on 207 iodides, pooled over methods from PBE and r²SCAN to hybrids and G₀W₀, it took 0.2 eV off the gap in the median, and up to 0.5. On this structure r²SCAN's gap is 1.05 eV, and its least direct gap is 1.38 eV. Here k is in the reciprocal axes of the conventional cell."]}, "run_times": {"this_calculation": ["r²SCAN single point, 3 runs (6 atoms): from 8 s (24 k-points) to 24 s (192 k-points) on 4 vCPUs, summing to 48 s.", "r²SCAN relaxation (6 atoms, 81 k-points, 11 steps): 56 s on 4 vCPUs (AMD EPYC).", "r²SCAN relaxation (6 atoms, 200 k-points, 3 steps): 10 s on 16 vCPUs (AMD EPYC).", "PBE0 relaxation (6 atoms, 24 k-points, 8 steps): 2.9 min on 16 vCPUs (AMD EPYC).", "r²SCAN single point with band energies, 3 runs (6 atoms, 40 k-points): from 11 s (bands at 88 k-points) to 19 s (bands at 39 k-points) on 4 vCPUs, summing to 43 s.", "PBE0 single point with band energies (6 atoms, 81 k-points, bands at 3 k-points): 98 s on 16 vCPUs (AMD EPYC).", "Together these used 84 vCPU-minutes."]}}